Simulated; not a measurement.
{"formula": "Ba7Ga4Sb9", "space_group": "Pmmn", "property": "Bader charges", "method": {"name": "r²SCAN+rVV10, with Bader's analysis of the density", "program": "our DFT code", "known_error": "In our tests on over 100 crystals, our DFT code's and VASP's mean charges of an element differed by 0.01 e in the median, and by about 0.3 e at most, in perchlorates, where our DFT code's match a calculation with all the electrons."}, "notes": ["Sites are numbered by element in the order of the structure's list, and are given only where an element's atoms differ by 0.05 e or more.", "A Bader charge is not an oxidation state: in a salt it's usually smaller, and in an alloy it also counts how the atoms share the space.", "Our own script averages the atoms' charges, and gives any maximum of the density on a bond between two like atoms of a non-metal or metalloid to those atoms.", "Electrons between the atoms, as in an electride, count as an atom's unless the density has a maximum there.", "The values leave out spin–orbit coupling."], "structure": {"origin_choice": 2, "cell": {"a": 10.848, "b": 18.107, "c": 7.133}, "sites": [["Ba", "2a", 0.25, 0.25, 0.0784], ["Ba", "4e", 0.25, 0.5355, 0.0398], ["Ba", "8g", 0.0214, 0.626, 0.5427], ["Ga", "4e", 0.25, 0.1231, 0.7417], ["Ga", "4f", 0.5697, 0.25, 0.9425], ["Sb", "2a", 0.25, 0.25, 0.5452], ["Sb", "2b", 0.25, 0.75, 0.3271], ["Sb", "2b", 0.25, 0.75, 0.79], ["Sb", "4e", 0.25, 0.008, 0.52], ["Sb", "8g", 0.0402, 0.118, 0.9542]], "relaxed_in": "r²SCAN+rVV10", "starting_structure": "a calculated one from the Materials Project"}, "values": {"mean_charges_e": {"Ba": 1.32, "Ga": 0.19, "Sb": -1.11}, "charges_of_unlike_sites_e": {"Ba1": 1.24, "Ba2": 1.35, "Ba3": 1.32, "Ga1": 0.15, "Ga2": 0.24, "Sb1": -1.12, "Sb2": -0.92, "Sb3": -0.92, "Sb4": -1.4, "Sb5": -1.06}, "mean_basin_volumes_Å3": {"Ba": 30.2, "Ga": 19.8, "Sb": 45.6}}, "ground_state": {"method": "r²SCAN+rVV10", "program": "our DFT code", "energy_above_hull_meV_per_atom": 0, "magnetic_order": "none"}, "run_times": {"this_property": ["Our DFT code, r²SCAN+rVV10 single point with Bader charges (40 atoms, 60 k-points): 86 s on 16 vCPUs (AMD EPYC)."]}}